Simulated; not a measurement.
{"formula": "La2Ir4InSn3", "space_group": "P-4m2", "property": "relaxed structure and formation energy", "method": {"name": "r²SCAN", "program": "our DFT code", "known_error": "On alloys and other crystals with few anions or none in our tests, it missed measured formation enthalpies by 0.05 eV per atom and volumes by 1.5% on average. Its competing phases and elements may have used any of our builds. Put on one zero, their energies agreed within 0.13 meV per atom in nine of ten, but about one magnetic run in fifty ended in another state."}, "notes": ["A learned potential took the relaxation's first steps, and DFT finished it. No distortion of lower symmetry was looked for, except any that an order of spins or orbitals brings, so the crystal may be unstable against one.", "The values with spin–orbit coupling rest on a further run, with no atom moved. All the others leave it out. In our tests on six compounds, our DFT code and VASP differed by 0.01 eV per atom on average in the coupling's effect on the formation energy.", "The hull is built from a list of measured and predicted phases of these elements, in the same method. Most of those were relaxed by a learned potential and then loosely by DFT, which in a few left the potential's cell as it was.", "In our tests the cohesive energies of 22 transition metals missed by 0.4 eV per atom on average, and a compound carries its elements' errors in proportion.", "The states at the Fermi level are averaged over about 0.1 eV.", "A label such as Ir1 counts that element's sites, in the structure's order.", "Our list of phases has no other structure of this formula, so none was compared.", "r²SCAN puts grey tin, the reference for Sn, about 0.1 eV per atom too far below white tin, the metal (against the real difference in Mehl et al., arXiv:2010.07168). So a metal's formation energy can be about 0.1 eV too high for each Sn atom, as our fit to measured intermetallics also finds, with a wide scatter. That changes its energy above the hull only where elemental Sn is a competing phase."], "values": {"formation_energy_eV_per_atom": -0.649, "energy_above_hull_meV_per_atom": 13, "cohesive_energy_eV_per_atom": 5.5, "band_gap_eV": 0.0, "states_at_fermi_level_per_eV_per_atom": 0.66, "unenhanced_sommerfeld_coefficient_mJ_per_K2_per_mol_of_atoms": 1.56, "density_g_per_cm3": 11.5, "volume_Å3_per_atom": 21.91, "magnetic_order": "none", "formation_energy_with_spin_orbit_eV_per_atom": -0.638, "band_gap_with_spin_orbit_eV": 0.0, "states_at_fermi_level_with_spin_orbit_per_eV_per_atom": 0.58, "dimensions_of_bonding": 3, "is_polar": false, "nearest_neighbours_Å": {"Ir–Sn": 2.59, "Ir–In": 2.69, "La–Ir": 3.39}, "neighbours": {"La": "8 Ir (4 at 3.39 and 4 at 3.53 Å), 6 Sn (4 at 3.42 and 2 at 3.56 Å) and 2 In at 3.56 Å [1 more Sn at 4.16 Å]", "Ir1 and Ir2": "4 Sn at 2.64 Å, 4 Ir at 3.15 Å and 4 La at 3.53 Å", "Ir3": "3 Sn (1 at 2.59 and 2 at 2.69 Å), 2 In at 2.69 Å and 4 La at 3.39 Å", "In": "4 Ir at 2.69 Å, 4 Sn at 3.15 Å and 4 La at 3.56 Å [distorted cuboctahedron]", "Sn1": "4 Ir at 2.69 Å, 4 In at 3.15 Å and 4 La at 3.56 Å [distorted cuboctahedron]", "Sn2": "5 Ir (1 at 2.59 and 4 at 2.64 Å) and 4 La at 3.42 Å"}, "lowest_mixture_of_other_formulas": [{"formula": "LaIr2Sn2", "space_group": "P4/nmm", "share_of_atoms": 0.75, "formation_energy_eV_per_atom": -0.68, "structure_is_by_analogy": true}, {"formula": "La5Ir6In11", "space_group": "Cmmm", "share_of_atoms": 0.116, "formation_energy_eV_per_atom": -0.68, "structure_is_by_analogy": true}, {"formula": "LaIr2", "space_group": "Fd-3m", "share_of_atoms": 0.071, "formation_energy_eV_per_atom": -0.781, "structure_is_from": "the Materials Project"}, {"formula": "IrIn2", "space_group": "Fm-3m", "share_of_atoms": 0.063, "formation_energy_eV_per_atom": -0.282, "structure_is_from": "Alexandria"}], "energy_above_that_mixture_meV_per_atom": 13}, "structure": {"cell": {"a": 4.452, "c": 11.058}, "sites": [["La", "2g", 0, 0.5, 0.2483], ["Ir", "1a", 0, 0, 0], ["Ir", "1b", 0.5, 0.5, 0], ["Ir", "2g", 0, 0.5, 0.6373], ["In", "1c", 0.5, 0.5, 0.5], ["Sn", "1d", 0, 0, 0.5], ["Sn", "2g", 0, 0.5, 0.8717]], "relaxed_in": "r²SCAN", "before_relaxation": {"source": "a calculated one from the Alexandria database", "space_group": "P-4m2", "cell": {"a": 4.467, "c": 11.162}, "sites": [["La", "2g", 0, 0.5, 0.249], ["Ir", "1a", 0, 0, 0], ["Ir", "1b", 0.5, 0.5, 0], ["Ir", "2g", 0, 0.5, 0.638], ["In", "1c", 0.5, 0.5, 0.5], ["Sn", "1d", 0, 0, 0.5], ["Sn", "2g", 0, 0.5, 0.8711]]}}, "notes_on_the_results": {"notes": ["The formation energy is relative to double hcp La, fcc Ir, tetragonal In and grey Sn.", "No lower state came from starting with parallel or opposed spins."]}, "run_times": {"relaxation_and_ground_state": ["The learned potential PET-MAD, first guess at the structure, which DFT may not use (10 atoms): 15 s on 4 vCPUs (AMD EPYC).", "Our DFT code, r²SCAN single point, 16 runs: from 12 s (10 atoms, 144 k-points, light settings) to 66 s (20 atoms, 72 k-points, spin-polarised, light settings) on 4 vCPUs (AMD EPYC), summing to 7.9 min.", "Our DFT code, r²SCAN single point, 2 runs (20 atoms, 72 k-points, spin-polarised, light settings): 28 s each on 16 vCPUs (AMD EPYC).", "Our DFT code, r²SCAN relaxation (10 atoms, 196 k-points, 6 steps): 20 s on 16 vCPUs (AMD EPYC).", "Our DFT code, r²SCAN single point with band energies (10 atoms, 196 k-points, bands at 121 k-points): 14 s on 16 vCPUs (AMD EPYC).", "Our DFT code, r²SCAN single point with density of states (10 atoms, 147 k-points, 1,176-point k-mesh for the density of states): 11 s on 16 vCPUs (AMD EPYC).", "Our DFT code, r²SCAN+SOC single point with density of states (10 atoms, 147 k-points, 1,176-point k-mesh for the density of states): 46 s on 16 vCPUs (AMD EPYC).", "Together these used 72 vCPU-minutes."]}}